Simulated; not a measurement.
{"formula": "BaSnS2", "space_group": "P2_1/c", "property": "a U for most anions' p and metals' d shells, and the gap", "method": {"name": "ACBN0, starting from the crystal as relaxed in r²SCAN+rVV10", "program": "Octopus 16.4; Quantum ESPRESSO 7.5", "run_in": "PBEsol+U by ACBN0", "as_run": ["Octopus calculated a U, less its J, for each shell below, from its own orbitals and occupations by ACBN0, self-consistently in PBEsol, without spin or spin–orbit coupling and with no atom moved."], "by_quantity": ["band gap: PBEsol with ACBN0's U's"], "in_general": "ACBN0 gives most anions' p shells and most metals' filled or filling d shells a U, from their Hartree–Fock energy, self-consistently in PBEsol without spin–orbit coupling. Its orbitals aren't orthogonalised, which can change gaps by 1 eV. A magnet starts from its ground state's order, and its orbitals' states aren't searched. On 67 crystals, four magnetic, our tests missed measured gaps by 0.5 eV on average, and by up to 2.4. Octopus calculates the U's and the bands, and Quantum ESPRESSO checks the gap with the same U's. Our own scripts read the gaps from them."}, "notes": ["Octopus calculated a U, less its J, for each shell below, from its own orbitals and occupations by ACBN0, self-consistently in PBEsol, without spin or spin–orbit coupling and with no atom moved.", "The band edges were sought on the k-mesh, and at the ground state's own edges and nearest valleys."], "structure": {"cell": {"a": 6.102, "b": 12.155, "c": 6.262, "beta": 97.26}, "sites": [["Ba", "4e", 0.063, 0.1188, 0.2594], ["Sn", "4e", 0.4527, 0.6317, 0.6979], ["S", "4e", 0.1311, 0.125, 0.7669], ["S", "4e", 0.4221, 0.6605, 0.1061]], "relaxed_in": "r²SCAN+rVV10", "starting_structure": "a measured one from the Crystallography Open Database"}, "values": {"band_gap_by_ACBN0_in_eV": 2.08, "mean_U_of_the_most_electronegative_anion's_p_shell_by_ACBN0_in_eV": 3.9}, "notes_on_the_results": {"notes": ["Hubbard U: Sn 4d 17.16, S1 3p 3.91 and S2 3p 3.91 eV. No other shell gets one. A state counts towards a U by its share on that shell, so the U is smaller, often by half, where the shell's band mixes with another.", "Band gap: those U's give 2.08 eV (Quantum ESPRESSO, which checks it, gives 2.08 eV). It is indirect, and the least direct one is 2.20 eV. In plain PBEsol, on the same structure, the gap is 1.69 eV."]}, "run_times": {"this_calculation": ["Octopus, PBEsol ACBN0 self-consistent DFT+U ground state with a second run without U (16 atoms, 32 k-points, 36×38×72 real-space grid): 62 min on 16 vCPUs (Intel Xeon)."]}}